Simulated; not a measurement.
{"material": "amorphous C₅₇Si₂₇H₁₆ at 2.452 g/cm³", "nominal_atomic_percent": {"C": 57.0, "H": 16.0, "Si": 27.0}, "how_its_cells_were_made": "Learned potentials (NEPs) cooled 6 melts of about 112 atoms (starting temperature 3800 to 4000 K) at 8.3 to 33 K/ps, at the stated density. Of several coolings of each, the amorphous one of lowest energy was annealed by the learned potential PET-MAD. The amorphous ones were 4 from NEP89 and 2 from the NEP fitted to PBEsol. VASP, in r²SCAN+rVV10 without spin, then relaxed each glass's atoms at 0 K. Springs hindered gas molecules from forming while it was hot. The density is an input. So fast a quench leaves far more dangling bonds than a real film has, and the composition may really crystallise or unmix.", "cell": "Number 3 of 6. One cell's values scatter about the glass's.", "atoms_in_the_cell": {"C": 63, "H": 18, "Si": 30}, "structure": {"method": "A learned potential's quench, last relaxed in r²SCAN+rVV10 by our DFT code.", "cubic_cell_side_angstrom": 10.308, "positions_angstrom": {"C": [[6.34, 6.17, 10.3], [2.49, 5.92, 6.28], [6.89, 0.88, 1.09], [0.41, 1.02, 9.2], [7.58, 4.63, 7.93], [1.14, 9.66, 0.94], [7.81, 7.36, 5.56], [3.67, 7.35, 2.06], [6.59, 7.7, 2.56], [3.85, 5.76, 2.21], [8.79, 2.12, 5.61], [4.36, 10.28, 9.18], [2.69, 2.37, 9.38], [2.37, 3.81, 8.84], [2.03, 0.24, 0.47], [4.83, 3.76, 6.88], [9.98, 6.34, 7.42], [1.58, 1.54, 10.13], [8.06, 8.25, 2.36], [10.06, 9.17, 5.53], [0.76, 8.24, 5.35], [7.42, 1.52, 5.29], [6.45, 6.64, 5.88], [5.3, 5.19, 2.46], [0.18, 7.73, 2.96], [2.49, 0.19, 7.13], [7.57, 4.19, 4.93], [4.2, 1.01, 1.94], [7.15, 1.35, 3.92], [5.99, 9.71, 6.27], [0.87, 2.49, 0.77], [9.13, 6.17, 10.25], [9.12, 8.05, 3.49], [0.07, 3.41, 8.18], [5.52, 6.41, 4.59], [9.13, 9.34, 4.38], [6.2, 6.24, 3.25], [4.45, 7.45, 4.54], [7.44, 7.91, 8.44], [4.35, 7.6, 7.72], [7.94, 4.29, 2.12], [8.93, 3.68, 5.49], [1.67, 8.25, 8.41], [4.85, 2.39, 7.06], [9.99, 9.69, 0.77], [4.06, 8.06, 0.89], [9.55, 0.52, 10.15], [7.43, 1.42, 8.3], [6.12, 8.85, 3.43], [5.64, 3.36, 10.25], [7.42, 8.68, 9.8], [3.19, 5.18, 0.94], [8.76, 6.86, 4.42], [1.11, 7.81, 3.96], [4.12, 6.28, 8.49], [1.57, 7.27, 9.59], [9.67, 9.65, 6.91], [10.22, 2.05, 8.23], [0.4, 3.66, 0.29], [5.04, 8.77, 4.29], [0.89, 4.17, 9.23], [4.83, 9.66, 5.4], [5.35, 3.62, 2.92]], "H": [[9.38, 1.39, 0.49], [4.63, 0.61, 2.86], [3.25, 1.48, 2.22], [1.16, 7.74, 0.17], [5.1, 5.92, 8.88], [4.99, 5.45, 4.75], [0.54, 2.11, 1.74], [1.49, 8.8, 1.49], [2.13, 5.0, 1.13], [9.68, 6.45, 4.84], [9.33, 10.23, 3.77], [9.49, 1.69, 4.89], [9.57, 9.92, 1.75], [3.23, 5.48, 3.08], [5.4, 9.99, 9.03], [9.75, 3.87, 4.79], [2.1, 5.5, 5.34], [4.55, 3.28, 3.58]], "Si": [[6.51, 4.77, 6.4], [7.62, 6.13, 9.1], [0.91, 9.91, 8.0], [3.79, 10.03, 0.63], [7.08, 3.16, 3.44], [3.55, 7.41, 6.08], [6.32, 1.19, 6.82], [3.33, 9.07, 8.18], [2.98, 9.75, 5.51], [3.34, 4.81, 7.56], [8.9, 7.99, 0.69], [9.3, 4.54, 7.14], [0.29, 6.0, 9.18], [1.19, 7.16, 6.83], [6.32, 4.77, 1.02], [7.29, 3.21, 9.18], [8.98, 1.16, 7.22], [3.77, 3.7, 10.19], [9.0, 4.39, 0.66], [2.89, 8.09, 3.59], [3.24, 6.65, 10.06], [7.84, 5.48, 3.59], [7.68, 0.28, 9.83], [8.8, 7.84, 7.19], [3.61, 1.37, 8.13], [7.35, 9.1, 5.02], [6.04, 7.94, 7.22], [7.12, 10.26, 2.59], [5.55, 2.14, 1.37], [6.09, 7.76, 0.66]]}}, "density": {"method": "It's an input.", "g_per_cm3": 2.45}, "pressure": {"method": "The static pressure at that density, in r²SCAN+rVV10 by our DFT code.", "known_error": "It was within 1.5 GPa of VASP's in 19 films. It depends on the quench, and isn't a prediction of a deposited film's stress.", "gpa": 0.6}, "thermal_conductivity": {"method": "Calculated by the harmonic theory of Allen and Feldman, in r²SCAN+rVV10 without spin, by our plane-wave PAW DFT code. That relaxed the cell's atoms again at its volume, to 0.003 eV/Å, and found its force constants by perturbation theory, at 500 eV and the k-point (¼, ¼, ¼). They were interpolated to 4×4×4 wavevectors. The long-ranged forces of the Born charges are left out in this cell, where the filled and empty levels at that k-point, which may be a defect's, lie within 0.5 eV, and the levels there are smeared by 0.05 eV. A mode's diffusivity sums its couplings to the others by the heat flux, and we gave that sum's delta function a Gaussian's standard deviation of 2 meV, which is four spacings of the lower half of the modes. The modes have Bose–Einstein statistics, and the structure is frozen at every temperature. Anharmonicity, the long free paths of sound waves, any electrons' heat and a film's interfaces are left out.", "known_error": "It failed its check, and can read far too low. For 17 films of silicon nitride, silicon and carbon at room temperature, it gave a median 0.7 of the measured value, and 0.4 to 1.0 for eight in ten. It told them apart no better than one constant does. Hydrogenated silicon came out at a third of the measured value, and a bulk diamond-like carbon at under a tenth. Three carbon films read 0.8 to 1.5 at room temperature, and 0.4 to 0.9 at 100 K.", "cautions": ["Some of these results are doubtful; see the notes after them."], "at_300_k_w_per_m_k": 1.04, "along_x_y_and_z_at_300_k_w_per_m_k": [1.01, 1.15, 0.948], "by_temperature_w_per_m_k": {"100 K": 0.408, "150 K": 0.651, "200 K": 0.827, "250 K": 0.95, "300 K": 1.04, "400 K": 1.14, "500 K": 1.2, "600 K": 1.24}, "notes_on_the_results": {"cautions": ["In this cell, halving or doubling the Gaussian changes the value at 100 K by 20%."]}}, "run_times": ["r²SCAN+rVV10 relaxation, perturbation theory and Allen–Feldman sums in our DFT code (111 atoms): 483 s on 16 vCPUs (AMD EPYC)."]}